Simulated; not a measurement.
{"formula": "Rh3IrPt4", "space_group": "C2/m", "property": "Mössbauer parameters", "of": {"nucleus": "193Ir"}, "method": {"name": "r²SCAN", "program": "dft", "known_error": "These runs use's own PAW data, which differ from the ground state's."}, "notes": ["Spin–orbit coupling is left out, which can move the gradients at and beside Ir and Pt. In our tests it moved some heavy elements' by next to nothing, and Bi's in Bi₂Se₃ by over half."], "structure": {"cell": {"a": 17.903, "b": 2.746, "c": 4.76, "beta": 95.09}, "sites": [["Rh", "2a", 0, 0, 0], ["Rh", "4i", 0.2507, 0, 0.75], ["Ir", "2d", 0, 0.5, 0.5], ["Pt", "4i", 0.1247, 0, 0.3753], ["Pt", "4i", 0.3745, 0, 0.1256]], "relaxed_in": "r²SCAN", "starting_structure": "a calculated one from the Alexandria database"}, "values": {"sites": {"Ir": {"isomer_shift_mm_per_s": -0.1, "quadrupole_splitting_mm_per_s": 0.18, "Vzz_1e21_V_per_m2": 1.11, "asymmetry": 0.56, "Vzz_axis": "along c"}}}, "ground_state": {"method": "r²SCAN", "program": "dft", "energy_above_hull_meV_per_atom": 57, "magnetic_order": "none"}, "notes_on_the_results": {"notes": ["The parameters are for atoms at rest. Velocities are for the γ ray of 73 keV. The splitting has the sign of eQVzz, for the ground level's tabulated quadrupole moment Q of +751 mb (Stone, IAEA, INDC(NDS)-0833, 2021).", "At Ir, a coarser mesh of k-points changes the quadrupole splitting by 0.02 mm/s.", "By Löwdin's projections in the DFT code, Ir's d orbitals hold 7.88 electrons, and dxy + dx²−y² − (dxz + dyz)/2 − dz² is −0.03, with z along the axis of Vzz. These counts move charge from anions to cations, so they compare only between sites with like neighbours, and to about 0.03 electron. A positive imbalance makes Vzz more positive, but uneven p orbitals, which aren't counted, often outweigh it.", "The isomer shift is against Ir metal, from the density at the nucleus by a straight line that is fitted to the measured shifts of 7 sites. So few sites make the known error itself unsure, and five of them are complex ions, which we calculated in salts of our own choice."]}, "run_times": {"this_property": ["r²SCAN single point with electric field gradients (8 atoms, 3,960 k-points): 57 s on 16 vCPUs (Intel Xeon).", "r²SCAN single point with electric field gradients on a coarser k-mesh as a check (8 atoms, 1,750 k-points): 2.6 min on 4 vCPUs (Intel Xeon).", "r²SCAN single point (8 atoms, 900 k-points): 33 s on 16 vCPUs (Intel Xeon).", "Together these used 35 vCPU-minutes."]}}